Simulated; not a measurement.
{"subject": "A step of wet etching: the Si–Si bond of SiH(OSiH₃)(SiH₃)–SiH₃, attacked in water by HF₂⁻, with 3 further water molecules", "context": "The cluster is a free molecule that stands for one site of silicon's native oxide, with no lattice to hold it. The etchant is met in buffered and dilute HF. Clusters and etchants are crossed systematically, so this needn't be a workable etch, and one step's rate isn't a film's etch rate.", "cluster_smiles": "[SiH3]O[SiH:1]([SiH3])[SiH3:2]", "etchant_smiles": "[F-:3].F", "numbered_atoms": "1 is the centre, 2 leaves it, and 3 or an atom like it attacks. Protons on N, O, S and halogens are free to move, so the names are of the starting forms.", "total_charge": -1, "method": {"search": "A learned potential (OrbMol-v2), with a correction for the solvent that we fitted to DFT, searched at random for the complexes, intermediates and saddles, with protons passing directly or by way of the other molecules. It kept only paths on which the named etchant breaks the named bond, though a water may bind the centre too, and which leave the cluster's other bonds whole. So an attack by another of the molecules, on another bond or on a capping group may be faster. Most of that search ran on a quicker network that we taught to copy the potential, which then refined the lowest. All structures are closed shells, so no path by way of radicals, or of the solid's own electrons and holes, was searched.", "structures_and_vibrations": "B3LYP-D4 in PySCF, in a C-PCM continuum of water with SMD's radii (but at least 2 Å for metals), then converged the lowest candidates, followed each saddle downhill to both its ends by relaxations in short steps, and gave the vibrations, by differences of its forces. Its basis is def2-SVP on H to F, and def2-TZVP on heavier atoms without the main groups' f functions, with diffuse functions on N, chalcogens and halogens. Every structure, vibration and energy here is from DFT or beyond. ", "energies": "Final energies are single points by PySCF, in the def2-TZVPD basis with density fitting, in SMD's continuum of water at 25 °C, with SMD18's radii for Br and I and at least 2 Å for each metal. Elements past Kr have def2's scalar-relativistic core potentials, and there is no other relativity, no spin–orbit coupling and no counterpoise correction. The second continuum is C-PCM, with 1.2 times the van der Waals radii (1.32 Å for H, and at least 2.4 Å for metals) and no surface tensions. The values in a vacuum are on the same structures. There most ions with two or more negative charges don't bind their last electrons, which only the basis holds in. CCSD(T) is a composite estimate of its basis limit in a vacuum, with ωB97M-V's solvation energy added: Hartree–Fock in quadruple zeta, MP2's correlation extrapolated from triple and quadruple zeta (both by PySCF), and Psi4's DLPNO-CCSD(T) less its local MP2 in triple zeta, with its normal cut-offs, but for a tight one on pairs and looser ones on triples. The bases are jun-cc-pV(n+d)Z for H, B to F and Al to Cl, cc-pwCVnZ for the d block, and aug-cc-pwCVnZ less its highest diffuse shell for the heavier p block, with core potentials from Cu on. The d block's outer cores and the heavier p block's d shells are correlated, and other cores are frozen. On 14 small reactions of ours, the local approximation was 0.014 eV (0.6% of their mean size) from canonical CCSD(T) on average, and at most 0.04 eV (3%), and bound every complex a little too weakly.", "charges_and_bond_orders": "Charges, Wiberg's bond orders (both in intrinsic atomic orbitals) and frontier levels are ωB97M-V's in SMD. Atoms are numbered by their lines in that point's own structure, and angles are in degrees.", "free_energies": "A free energy adds to each method's energy the zero-point and thermal terms of a rigid rotor and harmonic oscillator, with Grimme's free-rotor entropy for soft modes, at 1 mol/L. Each state is the lowest arrangement that was found for it, with no symmetry number or entropy of conformers, so values are for one bond. Changes of conformer and of hydrogen bonds, the moves of protons away from an intermediate's centre or within the reactants' and products' complexes, and a metal's uptake of water are all taken to be fast.", "barriers_and_rates": "The barrier is the largest rise in free energy along the path, from the separate reactants, their complex, or any intermediate that is reached before that rise's top. B3LYP-D4, with estimated thermal terms, judges which minima off the path are so reached. But where such a minimum seemed deep enough to raise the barrier, and its way in lay within about 30 kJ/mol of that top, ωB97M-V at 25 °C settles it for all methods. Every method's barrier is along the path that is lowest by ωB97M-V, which needn't be its own lowest. Rates are Eyring's, with no tunnelling or recrossing. The continuum is that of pure water at 25 °C at every temperature, which is a rough stand-in for a hot or concentrated bath, and its own entropy is counted in the energy. Bringing molecules together costs a gas's entropy here, so a barrier from the separate reactants probably grows too fast with temperature, by roughly 15 kJ/mol in 100 K, and these rates give no reliable activation energy."}, "known_errors": "These calculations missed their check against measurements, in every method. On 31 measured rates of molecules in water, ωB97M-V's barriers are 13 kJ/mol (17%) off on average, which is over a hundredfold in rate. It orders 49 of 53 clearly different pairs of molecules' rates rightly, but its differences are about as far off as the measured ones are large. Against 19 etch rates of Si, Ge and their compounds, each taken as one site's barrier, it's 27 kJ/mol (30%) off, and orders only 16 of 21 clear pairs rightly, so it doesn't predict selectivities. Its 22 activation energies are 30 kJ/mol (51%) too low on average. No molecule tested an oxidation, fluoride's attack on Si, or any bond of Si or Ge but Si–O, and nothing tested HfO₂, ZrO₂, a low-k film or any III–V compound but AlN. For Si–Si and Si–H bonds, ωB97M-V's barriers are 4 kJ/mol (5%) off on average against five etch rates of silicon, in baths with no oxidant. In our own tests, three new searches in place of the one, with an earlier and less thorough way of following them up, moved 102 barriers by 4 kJ/mol (6%) on average, 13 of them by over 10, and by at most 26. Converging and vibrating the structures again in a triple-zeta basis on every atom moved 21 smaller cases' barriers by 1.2 kJ/mol (1.4%) on average, and by at most 4. The forces leave out the grid's response. Adding it, on a finer grid, moved 34 structures' free energies by 0.3 kJ/mol on average (0.4% of a typical barrier), and by at most 3.", "separate_reactants": {"about": "The zero of every level is the cluster alone at 1 mol/L, and the etchant together with its waters at 1 mol/L, each in the continuum. The etchant's waters are arranged as in a further search, for forms with fewer hydrogen bonds, whose softer vibrations lower the free energy. ", "cluster": {"centre": "Si3", "centre's_charge": 0.69, "centre's_neighbours": [{"atoms": "Si3–Si5", "group": "SiH₃, which leaves", "length_ang": 2.353, "bond_order": 0.96, "charge": 0.36}, {"atoms": "Si3–O2", "group": "O(Si)", "length_ang": 1.66, "bond_order": 0.72, "charge": -1.01, "hydrogen_bonds_accepted": 0, "angle_from_the_leaving_atom": 110}, {"atoms": "Si3–Si4", "group": "SiH₃", "length_ang": 2.354, "bond_order": 0.96, "charge": 0.35, "angle_from_the_leaving_atom": 111}, {"atoms": "Si3–H9", "group": "H", "length_ang": 1.487, "bond_order": 0.92, "charge": -0.14, "angle_from_the_leaving_atom": 110}], "highest_filled_eV": -9.36, "lowest_empty_eV": 0.817}, "etchant_with_its_waters": {"molecules": "HF₂⁻ + 3 H₂O", "highest_filled_eV": -11.33, "imaginary_modes_counted_as_real_per_cm": ["52i"]}}, "mechanism": "associative: the centre takes a new group, and the bond breaks afterwards", "lowest_path_found": [{"point": "the reactants' complex", "molecules": "Si₄H₁₀O + HF₂⁻ + 3 H₂O", "free_energy_at_25_C_kJ_per_mol": {"ωB97M-V": 44.8, "PBE0-D3(BJ)": 42.0, "r²SCAN-D4": 39.2, "LC-ωPBE-D3(BJ)": 45.8, "ωB97M-V in C-PCM": 45.5}, "energy_without_thermal_terms_by_ωB97M-V_kJ_per_mol": -25.9, "centre": "Si3", "centre's_charge": 0.66, "centre's_neighbours": [{"atoms": "Si3–Si5", "group": "SiH₃, which leaves", "length_ang": 2.354, "bond_order": 0.96, "charge": 0.36}, {"atoms": "Si3–O2", "group": "O(Si)", "length_ang": 1.672, "bond_order": 0.7, "charge": -0.99, "hydrogen_bonds_accepted": 1, "angle_from_the_leaving_atom": 110}, {"atoms": "Si3–Si4", "group": "SiH₃", "length_ang": 2.354, "bond_order": 0.96, "charge": 0.36, "angle_from_the_leaving_atom": 110}, {"atoms": "Si3–H14", "group": "H", "length_ang": 1.486, "bond_order": 0.93, "charge": -0.13, "angle_from_the_leaving_atom": 110}]}, {"point": "held point 1", "what": "No clearly lower saddle was found for this part, in which Si3–F7 forms. So B3LYP-D4 held that bond at a series of lengths, and relaxed each structure from its neighbour, starting from an arrangement that the learned potential had searched for. This is that scan's highest point.", "scan's_lengths_ang": [1.93, 2.06, 2.21, 2.37], "scan's_B3LYP-D4_energies_above_a_minimum_with_the_bond_whole_kJ_per_mol": [3.9, 0.9, -0.8, -1.7], "free_energy_at_25_C_kJ_per_mol": {"ωB97M-V": 41.8, "PBE0-D3(BJ)": 46.7, "r²SCAN-D4": 41.3, "LC-ωPBE-D3(BJ)": 49.4, "ωB97M-V in C-PCM": 38.4}, "energy_without_thermal_terms_by_ωB97M-V_kJ_per_mol": -33.6, "note": "By ωB97M-V, with the thermal terms, it lies under a neighbouring minimum, and so is no barrier from that side.", "centre": "Si3", "centre's_charge": 0.75, "centre's_neighbours": [{"atoms": "Si3–Si5", "group": "SiH₃, which leaves", "length_ang": 2.353, "bond_order": 0.95, "charge": 0.34}, {"atoms": "Si3–O2", "group": "O(Si)", "length_ang": 1.776, "bond_order": 0.53, "charge": -1.05, "hydrogen_bonds_accepted": 0, "angle_from_the_leaving_atom": 98}, {"atoms": "Si3–Si4", "group": "SiH₃", "length_ang": 2.357, "bond_order": 0.95, "charge": 0.32, "angle_from_the_leaving_atom": 117}, {"atoms": "Si3–F7", "group": "F", "length_ang": 1.928, "bond_order": 0.29, "charge": -0.62, "hydrogen_bonds_accepted": 2, "angle_from_the_leaving_atom": 83}, {"atoms": "Si3–H14", "group": "H", "length_ang": 1.485, "bond_order": 0.91, "charge": -0.17, "angle_from_the_leaving_atom": 120}]}, {"point": "intermediate 1", "what": "an adduct", "molecules": "Si₄H₁₀OF⁻ + HF + 3 H₂O", "free_energy_at_25_C_kJ_per_mol": {"ωB97M-V": 43.2, "PBE0-D3(BJ)": 48.4, "r²SCAN-D4": 42.5, "LC-ωPBE-D3(BJ)": 49.3, "ωB97M-V in C-PCM": 37.1}, "energy_without_thermal_terms_by_ωB97M-V_kJ_per_mol": -35.3, "centre": "Si3", "centre's_charge": 0.72, "centre's_neighbours": [{"atoms": "Si3–Si5", "group": "SiH₃, which leaves", "length_ang": 2.352, "bond_order": 0.95, "charge": 0.33}, {"atoms": "Si3–O2", "group": "O(Si)", "length_ang": 1.814, "bond_order": 0.49, "charge": -1.03, "hydrogen_bonds_accepted": 1, "angle_from_the_leaving_atom": 96}, {"atoms": "Si3–Si4", "group": "SiH₃", "length_ang": 2.35, "bond_order": 0.95, "charge": 0.35, "angle_from_the_leaving_atom": 118}, {"atoms": "Si3–F7", "group": "F", "length_ang": 1.916, "bond_order": 0.32, "charge": -0.66, "hydrogen_bonds_accepted": 1, "angle_from_the_leaving_atom": 84}, {"atoms": "Si3–H14", "group": "H", "length_ang": 1.482, "bond_order": 0.91, "charge": -0.16, "angle_from_the_leaving_atom": 121}]}, {"point": "saddle 1", "what": "Between the two ends of its descents, Si3–Si5 breaks.", "unstable_mode_per_cm": "53i", "that_mode_mostly_changes": ["Si3–Si5"], "free_energy_at_25_C_kJ_per_mol": {"ωB97M-V": 75.6, "PBE0-D3(BJ)": 84.0, "r²SCAN-D4": 75.7, "LC-ωPBE-D3(BJ)": 98.4, "ωB97M-V in C-PCM": 73.5}, "energy_without_thermal_terms_by_ωB97M-V_kJ_per_mol": 4.4, "centre": "Si3", "centre's_charge": 1.26, "centre's_neighbours": [{"atoms": "Si3–Si5", "group": "SiH₃, which leaves", "length_ang": 3.785, "bond_order": 0, "charge": -0.28}, {"atoms": "Si3–O2", "group": "O(Si)", "length_ang": 1.642, "bond_order": 0.74, "charge": -1.0, "hydrogen_bonds_accepted": 1, "angle_from_the_leaving_atom": 75}, {"atoms": "Si3–Si4", "group": "SiH₃", "length_ang": 2.35, "bond_order": 0.94, "charge": 0.34, "angle_from_the_leaving_atom": 70}, {"atoms": "Si3–F6", "group": "F", "length_ang": 1.637, "bond_order": 0.6, "charge": -0.59, "hydrogen_bonds_accepted": 0, "angle_from_the_leaving_atom": 175}, {"atoms": "Si3–H14", "group": "H", "length_ang": 1.478, "bond_order": 0.88, "charge": -0.18, "angle_from_the_leaving_atom": 80}]}, {"point": "intermediate 2", "what": "an intermediate with the bond broken and a new group on the centre", "molecules": "Si₃H₇OF + SiH₃⁻ + HF + 3 H₂O", "free_energy_at_25_C_kJ_per_mol": {"ωB97M-V": 70.4, "PBE0-D3(BJ)": 83.1, "r²SCAN-D4": 71.8, "LC-ωPBE-D3(BJ)": 96.0, "ωB97M-V in C-PCM": 65.3}, "energy_without_thermal_terms_by_ωB97M-V_kJ_per_mol": 2.3, "centre": "Si3", "centre's_charge": 1.27, "centre's_neighbours": [{"atoms": "Si3–Si5", "group": "SiH₃, which leaves", "length_ang": 3.989, "bond_order": 0, "charge": -0.27}, {"atoms": "Si3–O2", "group": "O(Si)", "length_ang": 1.64, "bond_order": 0.74, "charge": -1.01, "hydrogen_bonds_accepted": 0, "angle_from_the_leaving_atom": 167}, {"atoms": "Si3–Si4", "group": "SiH₃", "length_ang": 2.344, "bond_order": 0.94, "charge": 0.33, "angle_from_the_leaving_atom": 72}, {"atoms": "Si3–F6", "group": "F", "length_ang": 1.641, "bond_order": 0.59, "charge": -0.6, "hydrogen_bonds_accepted": 0, "angle_from_the_leaving_atom": 88}, {"atoms": "Si3–H14", "group": "H", "length_ang": 1.473, "bond_order": 0.87, "charge": -0.19, "angle_from_the_leaving_atom": 59}]}, {"point": "saddle 2", "what": "Between the two ends of its descents, H22 moves from F7 to O10 and H27 moves from O10 to Si5.", "unstable_mode_per_cm": "313i", "that_mode_mostly_changes": ["Si5–H27", "O10–H27", "F7–H22"], "free_energy_at_25_C_kJ_per_mol": {"ωB97M-V": 77.8, "PBE0-D3(BJ)": 86.7, "r²SCAN-D4": 72.2, "LC-ωPBE-D3(BJ)": 98.6, "ωB97M-V in C-PCM": 72.8}, "energy_without_thermal_terms_by_ωB97M-V_kJ_per_mol": 11.5, "centre": "Si3", "centre's_charge": 1.27, "centre's_neighbours": [{"atoms": "Si3–Si5", "group": "SiH₃, which leaves", "length_ang": 3.873, "bond_order": 0, "charge": -0.16}, {"atoms": "Si3–O2", "group": "O(Si)", "length_ang": 1.639, "bond_order": 0.74, "charge": -1.01, "hydrogen_bonds_accepted": 0, "angle_from_the_leaving_atom": 163}, {"atoms": "Si3–Si4", "group": "SiH₃", "length_ang": 2.345, "bond_order": 0.94, "charge": 0.33, "angle_from_the_leaving_atom": 77}, {"atoms": "Si3–F6", "group": "F", "length_ang": 1.641, "bond_order": 0.59, "charge": -0.6, "hydrogen_bonds_accepted": 0, "angle_from_the_leaving_atom": 89}, {"atoms": "Si3–H14", "group": "H", "length_ang": 1.474, "bond_order": 0.87, "charge": -0.19, "angle_from_the_leaving_atom": 53}], "other_changing_bonds": [{"atoms": "Si5–H27", "length_ang": 2.027, "bond_order": 0.37}, {"atoms": "F7–H22", "length_ang": 1.282, "bond_order": 0.29}, {"atoms": "O10–H22", "length_ang": 1.101, "bond_order": 0.54}, {"atoms": "O10–H27", "length_ang": 1.107, "bond_order": 0.54}]}, {"point": "the products' complex", "molecules": "Si₃H₇OF₂⁻ + SiH₄ + 3 H₂O", "free_energy_at_25_C_kJ_per_mol": {"ωB97M-V": -94.5, "PBE0-D3(BJ)": -59.8, "r²SCAN-D4": -82.0, "LC-ωPBE-D3(BJ)": -70.7, "ωB97M-V in C-PCM": -94.7}, "energy_without_thermal_terms_by_ωB97M-V_kJ_per_mol": -166.9, "centre": "Si3", "centre's_charge": 1.29, "centre's_neighbours": [{"atoms": "Si3–Si5", "group": "SiH₄, which leaves", "length_ang": 4.099, "bond_order": 0, "charge": 0.56}, {"atoms": "Si3–O2", "group": "O(Si)", "length_ang": 1.696, "bond_order": 0.65, "charge": -0.99, "hydrogen_bonds_accepted": 1}, {"atoms": "Si3–Si4", "group": "SiH₃", "length_ang": 2.354, "bond_order": 0.91, "charge": 0.3}, {"atoms": "Si3–F6", "group": "F", "length_ang": 1.757, "bond_order": 0.44, "charge": -0.66, "hydrogen_bonds_accepted": 0}, {"atoms": "Si3–F7", "group": "F", "length_ang": 1.776, "bond_order": 0.42, "charge": -0.64, "hydrogen_bonds_accepted": 1}, {"atoms": "Si3–H14", "group": "H", "length_ang": 1.483, "bond_order": 0.86, "charge": -0.22}]}], "barrier": {"at_25_C_kJ_per_mol": {"ωB97M-V": 77.8, "PBE0-D3(BJ)": 86.7, "r²SCAN-D4": 75.7, "LC-ωPBE-D3(BJ)": 98.6, "ωB97M-V in C-PCM": 73.5}, "range_over_the_methods_kJ_per_mol": 25.1, "that_range_as_percent_of_ωB97M-V's_barrier": 32, "by_ωB97M-V_it_runs": "from the separate reactants to saddle 2", "its_parts_by_ωB97M-V_kJ_per_mol": {"energy_in_a_vacuum": -21.6, "the_continuum": 33.1, "zero_point_energy": 1.5, "thermal_enthalpy": -6.7, "minus_T_times_entropy": 71.5}, "the_same_rise_by_the_structures'_B3LYP-D4_kJ_per_mol": 97.3}, "rates": [{"celsius": 25, "barrier_by_ωB97M-V_kJ_per_mol": 77.8, "log10_of_the_rate_per_second_with_1_mol_per_L_of_etchant": {"ωB97M-V": -0.8, "PBE0-D3(BJ)": -2.4, "r²SCAN-D4": -0.5, "LC-ωPBE-D3(BJ)": -4.5, "ωB97M-V in C-PCM": -0.1}, "log10_of_the_dilute_rate_constant_from_the_separate_reactants_by_ωB97M-V_L_per_mol_s": -0.8}, {"celsius": 80, "barrier_by_ωB97M-V_kJ_per_mol": 90.2, "log10_of_the_rate_per_second_with_1_mol_per_L_of_etchant": {"ωB97M-V": -0.5, "PBE0-D3(BJ)": -1.8, "r²SCAN-D4": -0.1, "LC-ωPBE-D3(BJ)": -3.6, "ωB97M-V in C-PCM": 0.2}}], "net_reaction": {"about": "That bond's reaction with the neutral reagent, between separate molecules in the continuum with no explicit water, each at 1 mol/L but for water, which is pure. Against eight measured equilibria, ωB97M-V's net reactions are 28 kJ/mol (109%) too favourable for the four in which HF replaces a borate's OH, and 6 (47%) off on average for the rest. Against the NBS tables (Wagman et al., J. Phys. Chem. Ref. Data 11, Suppl. 2, 1982), ωB97M-V in SMD hydrates a lone HF 14 kJ/mol (43%) too weakly, and a water 4 kJ/mol (16%) too strongly, which by itself makes the side with HF too high.", "smiles": "F + [SiH3]O[SiH]([SiH3])[SiH3] >> F[SiH]([SiH3])O[SiH3] + [SiH4]", "free_energy_at_25_C_kJ_per_mol": {"ωB97M-V": -142.1, "PBE0-D3(BJ)": -117.6, "r²SCAN-D4": -135.6, "LC-ωPBE-D3(BJ)": -125.6, "CCSD(T)": -136.1, "ωB97M-V in C-PCM": -143.5}, "energy_without_thermal_terms_by_ωB97M-V_kJ_per_mol": -136.5}, "other_saddles_or_held_points": {"about": "These are the structures' own B3LYP-D4 energies, with no thermal terms, above the reactants' complex. None is on the paths above.", "list": [{"between": ["the reactants' complex", "an adduct"], "is_a_saddle": false, "energy_kJ_per_mol": 49.4, "changing_bonds_ang": ["Si–O 3.37"]}, {"between": ["the products' complex", "intermediate 1"], "is_a_saddle": true, "energy_kJ_per_mol": 80.7, "changing_bonds_ang": ["Si–Si 2.83", "Si–H 2.36", "F–H 0.96"]}]}, "starts_in_the_search": 8549, "series": ["SiH–SiH₃, with SiH₃ or OSiH₃ on the centre, in which what changes is the number of OSiH₃ groups on the centre", "SiH(OSiH₃)(SiH₃)–SiH₃ with each etchant"], "structures_ang": {"the separate cluster": ["Si -1.988 0.115 1.607", "O -0.361 0.259 1.408", "Si 0.910 0.146 0.347", "Si 0.977 -1.999 -0.621", "Si 0.717 1.803 -1.314", "H -2.421 -1.257 1.243", "H -2.692 1.095 0.742", "H -2.300 0.384 3.029", "H 2.152 0.371 1.133", "H 2.162 -2.101 -1.514", "H 1.068 -3.056 0.421", "H -0.248 -2.240 -1.430", "H 0.690 3.165 -0.717", "H -0.537 1.604 -2.089", "H 1.871 1.711 -2.247"], "the reactants' complex": ["Si -1.723 -1.307 0.522", "O -0.120 -0.919 0.344", "Si 1.131 -1.174 -0.735", "Si 0.768 0.006 -2.740", "Si 1.349 -3.476 -1.173", "F -1.344 1.931 3.469", "F -2.707 2.488 1.723", "O -1.277 2.361 -0.599", "O 0.843 0.855 2.406", "O 1.355 2.646 0.393", "H -2.172 -0.737 1.809", "H -1.865 -2.783 0.533", "H -2.510 -0.747 -0.600", "H 2.361 -0.676 -0.066", "H 1.698 -0.528 -3.772", "H 1.009 1.463 -2.594", "H -0.627 -0.211 -3.206", "H 2.543 -3.698 -2.032", "H 1.511 -4.249 0.087", "H 0.148 -3.983 -1.888", "H -2.045 2.215 2.586", "H -1.800 2.403 0.230", "H -0.345 2.463 -0.307", "H 0.037 1.237 2.833", "H 0.502 0.160 1.813", "H 2.030 2.250 -0.179", "H 1.252 2.010 1.145"], "held point 1": ["Si 2.979 2.634 0.975", "O 1.412 2.485 0.563", "Si 0.374 1.264 -0.203", "Si 0.648 -0.429 1.413", "Si 1.557 1.038 -2.224", "F -3.512 0.815 2.082", "F -0.822 0.011 -1.051", "O -2.660 -3.102 0.300", "O -3.203 -0.438 0.029", "O -0.666 -2.626 -1.530", "H 3.632 3.726 0.203", "H 3.112 2.955 2.422", "H 3.736 1.376 0.714", "H -0.823 2.140 -0.141", "H -0.645 -0.834 2.035", "H 1.560 -0.032 2.526", "H 1.225 -1.664 0.808", "H 2.835 1.809 -2.260", "H 1.908 -0.387 -2.489", "H 0.748 1.497 -3.391", "H -3.367 0.283 1.231", "H -1.891 -3.039 -0.320", "H -2.270 -3.299 1.165", "H -3.100 -1.408 0.208", "H -2.345 -0.188 -0.394", "H 0.214 -2.936 -1.267", "H -0.637 -1.650 -1.403"], "intermediate 1": ["Si 0.233 -1.817 -2.661", "O 0.620 -1.252 -1.175", "Si -0.315 -0.969 0.353", "Si -1.340 -3.076 0.535", "Si -1.598 0.819 -0.477", "F 0.798 4.582 0.388", "F -1.207 -0.592 2.006", "O 1.735 2.485 1.148", "O 2.228 0.964 -1.075", "O 0.076 1.472 3.065", "H 0.802 -3.172 -2.885", "H -1.244 -1.902 -2.833", "H 0.777 -0.906 -3.701", "H 0.941 -0.725 1.101", "H -2.823 -2.947 0.612", "H -1.045 -3.994 -0.603", "H -0.906 -3.776 1.778", "H -1.379 2.075 0.295", "H -3.055 0.515 -0.377", "H -1.324 1.134 -1.910", "H 1.178 3.692 0.702", "H 1.132 2.045 1.802", "H 1.857 1.867 0.382", "H 1.688 0.141 -1.174", "H 2.002 1.504 -1.848", "H -0.423 0.684 2.736", "H 0.594 1.147 3.817"], "saddle 1": ["Si -0.156 -1.346 -1.860", "O -0.737 -1.469 -0.305", "Si -2.144 -1.341 0.531", "Si -2.115 0.278 2.234", "Si -1.563 2.086 -0.969", "F -2.295 -2.784 1.290", "F 3.107 1.548 -0.942", "O 1.607 -1.029 1.413", "O 3.704 -1.071 -0.397", "O 1.308 1.560 0.600", "H -1.228 -0.847 -2.750", "H 1.004 -0.436 -1.870", "H 0.267 -2.700 -2.289", "H -3.283 -1.287 -0.409", "H -2.745 -0.334 3.438", "H -0.731 0.674 2.583", "H -2.915 1.465 1.848", "H -2.783 1.188 -1.145", "H -1.409 2.472 -2.439", "H -2.317 3.330 -0.512", "H 2.271 1.580 -0.263", "H 0.849 -1.412 0.936", "H 2.377 -1.160 0.810", "H 4.584 -1.128 0.006", "H 3.604 -0.129 -0.658", "H 1.331 0.642 0.984", "H 0.407 1.651 0.135"], "intermediate 2": ["Si 3.321 0.778 -0.917", "O 2.155 1.364 0.086", "Si 0.773 1.093 0.925", "Si 0.897 -0.880 2.185", "Si -2.910 0.161 2.142", "F 0.757 2.341 1.991", "F -2.675 0.051 -2.571", "O -0.042 0.304 -3.230", "O 0.536 -1.048 -0.938", "O -2.174 -1.299 -0.692", "H 3.710 -0.596 -0.521", "H 4.494 1.675 -0.803", "H 2.841 0.776 -2.318", "H -0.403 1.337 0.072", "H -0.264 -1.773 1.962", "H 2.138 -1.609 1.807", "H 0.984 -0.562 3.635", "H -1.640 0.778 2.729", "H -3.293 -0.653 3.377", "H -3.831 1.351 2.412", "H 0.242 1.227 -3.146", "H -2.477 -0.558 -1.699", "H 1.082 -1.832 -1.098", "H 0.439 -0.596 -1.815", "H -1.015 0.319 -3.082", "H -1.182 -1.310 -0.673", "H -2.464 -0.839 0.179"], "saddle 2": ["Si 3.307 0.850 -0.923", "O 2.200 1.362 0.183", "Si 0.829 1.047 1.023", "Si 0.973 -0.981 2.192", "Si -2.855 0.275 1.935", "F 0.822 2.239 2.151", "F -2.708 -0.207 -2.567", "O -0.221 0.352 -3.134", "O 0.565 -0.999 -0.930", "O -2.091 -1.399 -0.600", "H 3.723 -0.543 -0.640", "H 4.481 1.748 -0.816", "H 2.747 0.937 -2.292", "H -0.361 1.329 0.201", "H -0.164 -1.888 1.913", "H 2.237 -1.663 1.800", "H 1.030 -0.725 3.657", "H -1.648 0.615 2.797", "H -3.775 -0.239 3.031", "H -3.430 1.675 1.789", "H -0.076 1.303 -3.019", "H -2.413 -0.850 -1.498", "H 1.130 -1.753 -1.155", "H 0.391 -0.520 -1.785", "H -1.196 0.212 -2.978", "H -1.094 -1.361 -0.625", "H -2.400 -0.816 0.288"], "the products' complex": ["Si -0.049 -0.211 -2.715", "O 0.356 -0.159 -1.112", "Si 1.327 -1.197 -0.188", "Si 3.661 -0.939 -0.360", "Si -2.753 -0.938 0.106", "F 1.290 -2.417 -1.451", "F 1.369 0.015 1.110", "O 0.002 0.423 3.451", "O -0.302 2.325 0.004", "O -1.722 2.354 2.345", "H -0.957 -1.337 -3.031", "H -0.754 1.062 -3.003", "H 1.159 -0.293 -3.571", "H 0.630 -2.126 0.734", "H 4.341 -1.386 0.892", "H 4.023 0.498 -0.539", "H 4.298 -1.689 -1.481", "H -2.206 -2.145 -0.557", "H -4.142 -1.219 0.554", "H -2.779 0.192 -0.854", "H -1.925 -0.588 1.280", "H 0.502 0.215 2.635", "H -0.795 2.716 -0.733", "H -2.605 1.989 2.180", "H -0.045 1.428 -0.311", "H -0.654 1.090 3.150", "H -1.270 2.338 1.464"]}, "run_times": ["search by a learned potential (OrbMol-v2) plus a model of solvation (27 atoms): 767 s on 32 vCPUs (AMD EPYC).", "convergence of saddles, with the descents to their ends, by B3LYP-D4 in C-PCM water, in PySCF, 9 runs (27 atoms): 88 to 933 s each on 8 vCPUs (AMD EPYC, Intel Xeon).", "relaxation of the lowest candidates by B3LYP-D4 in C-PCM water, in PySCF, 4 runs (27 atoms): 405 to 797 s each on 8 vCPUs (AMD EPYC).", "vibrations by B3LYP-D4 in C-PCM water, in PySCF, 9 runs (15 to 27 atoms): 179 to 1,231 s each on 16 vCPUs (AMD EPYC, Intel Xeon).", "def2-TZVPD single points in PySCF, in four functionals in SMD water, and in ωB97M-V also in C-PCM and a vacuum, 17 runs (2 to 27 atoms): 11 to 1,117 s each on 4 vCPUs (AMD EPYC, Intel Xeon).", "search by a learned potential (OrbMol-v2) plus a model of solvation, 5 runs (12 to 27 atoms): 94 to 582 s each on 16 vCPUs (AMD EPYC, Intel Xeon).", "relaxed scan of a bond by B3LYP-D4 in C-PCM water, in PySCF (27 atoms): 271 s on 8 vCPUs (AMD EPYC).", "relaxation of the lowest candidates by B3LYP-D4 in C-PCM water, in PySCF, 8 runs (2 to 15 atoms): 12 to 197 s each on 4 vCPUs (AMD EPYC, Intel Xeon).", "vibrations by B3LYP-D4 in C-PCM water, in PySCF, 6 runs (2 to 12 atoms): 7 to 217 s each on 4 vCPUs (AMD EPYC, Intel Xeon).", "search by a learned potential (OrbMol-v2) plus a model of solvation, 2 runs (2 to 5 atoms): 11 to 16 s each on 4 vCPUs (AMD EPYC)."]}